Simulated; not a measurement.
{"formula": "PbTe", "space_group": "Fm-3m", "property": "sound speeds, the Debye temperature, and rough estimates of the thermal conductivity", "method": {"name": "Christoffel's equation for sound, starting from the crystal as relaxed in vdW-DF2", "program": "VASP 6.6.1", "run_in": "vdW-DF2", "by_quantity": ["Debye temperature, longitudinal speed of sound, transverse speed of sound: vdW-DF2, from the elastic constants"], "in_general": "The elastic constants, from strained cells in the ground state's own method, give the speeds and the Debye temperature. Cahill's model gives the conductivity of a glass, and Slack's formula a rough one for the crystal, with no scattering calculated and the anharmonicity guessed from Poisson's ratio. In our test on 51 measured crystals, with r²SCAN's elastic constants, Slack's was typically off by a factor of 2.6, either way. The ground state's own program gives the stresses. Our own scripts fit the elastic constants to them, and apply the published formulas."}, "values": {"longitudinal_sound_speed_of_a_polycrystal_in_km/s": 2.9, "shear_sound_speed_of_a_polycrystal_in_km/s": 1.69, "Debye_mean_of_the_sound_speeds_in_km/s": 1.81, "highest_sound_speed_in_any_direction_in_km/s": 3.44, "lowest_sound_speed_in_any_direction_in_km/s": 1.34, "acoustic_impedance_of_a_polycrystal_in_MRayl": 20.5, "Debye_temperature_from_the_elastic_constants_in_K": 159, "least_lattice_thermal_conductivity_at_300_K_by_Cahill's_model_in_W/(m_K)": 0.3, "lattice_thermal_conductivity_at_300_K_by_Slack's_formula_in_W/(m_K)": 7.1}, "structure": {"cell": {"a": 6.794}, "sites": [["Pb", "4a", 0, 0, 0], ["Te", "4b", 0.5, 0.5, 0.5]], "relaxed_in": "vdW-DF2", "starting_structure": "a measured one from the Crystallography Open Database"}, "notes_on_the_results": {"notes": ["Sound, from the elastic constants by VASP's vdW-DF2: in a polycrystal 2.90 km/s lengthwise and 1.69 in shear, from a bulk modulus of 32.6 GPa, a shear modulus of 20.2 GPa and a density of 7.09 g/cm³. Its acoustic impedance is 20.5 MRayl.", "The three waves' speeds in km/s are 3.44, 1.34 and 1.34 along a. Over all directions they range from 1.34 to 3.44.", "Debye temperature: 159 K, from a mean speed of 1.81 km/s, which is over the single crystal's directions and weights the slowest waves most.", "Cahill's model gives 0.30 W/(m K) at 300 K for the conductivity that its lattice would have as a glass, which is roughly the least that it could have.", "Slack's formula gives 7.1 W/(m K) at 300 K, for 2 atoms in the primitive cell and a Grüneisen parameter of 1.47, which is only guessed from Poisson's ratio, 0.24. No scattering of phonons was calculated."]}, "run_times": {"this_calculation": ["The learned potential PET-OMat, finite-difference Hessian to precondition DFT's relaxation, 2 runs (2 atoms): 1 s each on 4 vCPUs (AMD EPYC).", "VASP, vdW-DF2 relaxation in a fixed cell for the elastic constants, 2 runs (2 atoms, 9×9×9 k-mesh, 1 step): 34 to 39 s each on 16 vCPUs.", "Together these used 20 vCPU-minutes."]}}